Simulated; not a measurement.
{"material": "amorphous Sn₅₂Ga₂₀W₁₉Zn₉ oxide", "family": "amorphous oxide semiconductors", "design": {"base": "Sn", "second": "Zn", "second_percent": 9, "third": "Ga", "third_percent": 20, "fourth": "W", "fourth_percent": 19}, "nominal_atomic_percent": {"Ga": 6.67, "O": 66.67, "Sn": 17.33, "W": 6.33, "Zn": 3.0}, "method": "One cell of this glass, which learned potentials quenched from the melt and DFT then relaxed. One cell's values scatter about the glass's. Springs kept the hot anions from pairing. So fast a quench leaves more disorder than a real glass has, and the composition may really crystallise or unmix. VASP then calculated the cells in r²SCAN+rVV10 at one k-point, without spin. A cell counts as relaxed if no force is over 0.15 eV/Å. A learned potential proposes how the ions follow a strain or a field, and directions in which it slides are pinned. That can leave one cell's modulus a fifth too high. The moduli are Voigt's averages, an upper bound. Neighbours are counted within 1.32 times the cation's usual distance to its three nearest anions, and their means are over the cations. The mean bond length averages each kind of bond's median. The formation energy is from the elements' crystals and molecules, whose runs had their own cutoff and k-meshes, with no correction. The electrons' responses are plain r²SCAN's. ε∞ is from our DFT code, by perturbation theory on a 3×3×3 mesh, with the cells as VASP had relaxed them. The ions' part of κ is VASP's, with Born charges from a finite field at one k-point. The spectrum is VASP's, of independent electrons on a 3×3×3 mesh, with the empty bands raised by HSE06's shift. Tauc's line is fitted where α is 30,000 to 200,000 per cm, and no gap is given where it ends well below the cells' lowest transitions. The index is at 633 nm, from our DFT code's ε∞, with that spectrum's dispersion.", "check_against_measurements": {"summary": "Against measurements on dense films and bulk glasses of oxides and oxynitrides, this method's mean error, and its root-mean-square error in a change, were: density 1% low and 5% (45 cases); Young's modulus 18% low and 21% (29 cases); index 1% high and 3% (34 cases); dielectric constant κ 3% low and 37% (76 cases); Tauc gap 13% low and 23% (31 cases, and 1 with no value). Over amorphous materials of all sorts, they were 1% high and 2% for 50 bond lengths, and 1% high and 13% for 53 coordination numbers. No formation energy or thermal conductivity was compared. Those cases had ε∞ from VASP's finite field at one k-point, so the index and κ with our DFT code's ε∞ haven't been compared with measurements.", "properties": {"density": {"bar": "met", "least_change_taken_as_resolved": "12%"}, "Young's modulus": {"bar": "missed, with an error in a change of 21% (23% among films), against a bar of 11% and 64% for predicting no change", "least_change_taken_as_resolved": "26%"}, "refractive index": {"bar": "missed, with an error in a change of 4.1% among films, against a bar of 3.5% and 19% for predicting no change", "least_change_taken_as_resolved": "7%"}, "dielectric constant κ": {"bar": "missed, with an error in a change of 37% (45% among films), against a bar of 15% and 90% for predicting no change", "least_change_taken_as_resolved": "57%"}, "mean bond length": {"bar": "missed, with an error in a change of 2.7% among films, against a bar of 2% and 22% for predicting no change", "least_change_taken_as_resolved": "4%"}, "mean coordination number": {"bar": "missed, with an error in a change of 13% (15% among films), against a bar of 10% and 69% for predicting no change", "least_change_taken_as_resolved": "17%"}}}, "atoms_in_the_cell": {"Ga": 6, "O": 64, "Sn": 17, "W": 6, "Zn": 3}, "density_g_per_cm3": 6.264, "mean_coordination": 5.281, "mean_bond_length_angstrom": 1.982, "formation_energy_ev_per_atom": -1.884, "static_dielectric_constant": 12.764, "refractive_index": 2.043, "tauc_gap_ev": 3.347, "electronic_dielectric_constant": 3.995, "hse06_gap_between_levels_at_gamma_ev": 3.054, "failures": ["It gave no elastic constants. They came out unstable, which this method's noise can cause."], "structure_from_the_learned_potential": {"cubic_cell_side_angstrom": 10.834, "positions_angstrom": {"Ga": [[0.395, 10.572, 2.143], [5.099, 7.0, 8.43], [2.078, 0.122, 4.404], [3.35, 3.737, 8.128], [8.99, 4.603, 5.751], [0.388, 1.01, 9.659]], "O": [[5.679, 8.464, 7.262], [4.191, 6.246, 6.948], [5.33, 7.243, 10.263], [8.712, 3.221, 9.032], [3.363, 2.855, 0.716], [3.706, 2.73, 3.528], [0.151, 1.884, 7.87], [5.441, 7.857, 1.73], [4.545, 0.518, 2.253], [3.894, 10.25, 7.766], [7.989, 8.865, 3.553], [5.967, 2.308, 4.773], [6.49, 5.796, 7.911], [8.116, 7.539, 0.363], [1.053, 10.417, 8.727], [2.93, 8.494, 5.801], [6.948, 0.632, 3.186], [7.372, 3.853, 6.14], [4.815, 5.436, 1.305], [8.281, 8.562, 8.857], [6.739, 6.566, 5.038], [1.309, 9.473, 3.549], [3.154, 2.037, 8.66], [0.614, 2.921, 10.156], [1.369, 4.367, 3.105], [4.385, 4.601, 9.357], [9.681, 0.556, 2.938], [0.628, 7.675, 7.027], [6.188, 10.691, 6.098], [7.621, 10.2, 0.907], [5.994, 3.066, 2.003], [10.616, 8.15, 9.829], [8.818, 8.856, 6.387], [0.829, 6.893, 2.257], [3.338, 7.164, 2.978], [1.763, 0.969, 2.805], [0.706, 0.341, 5.629], [2.132, 5.861, 0.151], [4.696, 5.167, 4.365], [8.953, 6.275, 6.493], [10.297, 6.999, 4.141], [6.934, 4.97, 10.752], [3.758, 0.157, 5.092], [8.387, 0.677, 7.45], [1.112, 0.393, 0.491], [6.155, 2.163, 7.836], [3.989, 3.739, 6.355], [10.063, 4.989, 1.324], [6.513, 10.648, 9.131], [1.928, 5.947, 5.234], [9.423, 4.604, 3.984], [3.144, 7.666, 8.707], [9.214, 1.974, 5.317], [10.37, 3.898, 6.661], [5.213, 8.68, 4.565], [9.958, 9.35, 1.556], [5.991, 2.052, 10.355], [9.388, 0.477, 10.032], [3.792, 10.806, 10.388], [9.683, 5.68, 9.012], [1.43, 2.814, 5.291], [2.43, 8.582, 0.381], [7.096, 6.184, 2.496], [1.742, 4.792, 8.086]], "Sn": [[10.66, 3.967, 8.651], [8.533, 7.519, 4.959], [7.22, 1.749, 6.175], [7.728, 1.513, 9.285], [2.854, 4.185, 4.651], [4.797, 0.97, 8.867], [7.319, 9.691, 7.486], [5.158, 3.787, 0.159], [5.341, 6.903, 3.543], [2.943, 0.955, 1.106], [2.605, 9.479, 9.352], [2.246, 6.612, 7.205], [9.79, 7.457, 8.004], [1.649, 7.603, 4.023], [3.64, 7.039, 0.833], [9.12, 9.299, 10.567], [5.692, 5.044, 6.194]], "W": [[6.694, 6.6, 0.794], [8.221, 10.374, 2.591], [10.693, 5.36, 2.878], [5.283, 1.946, 3.15], [0.036, 1.957, 6.068], [4.46, 9.512, 5.981]], "Zn": [[1.909, 4.023, 0.241], [0.793, 7.269, 0.311], [7.792, 4.928, 8.959]]}}, "structure_relaxed_by_dft": {"cubic_cell_side_angstrom": 10.805, "positions_angstrom": {"Ga": [[0.416, 10.539, 2.137], [5.097, 6.974, 8.413], [2.07, 0.063, 4.437], [3.33, 3.743, 8.123], [8.97, 4.576, 5.709], [0.421, 1.028, 9.631]], "O": [[5.676, 8.45, 7.244], [4.185, 6.21, 6.93], [5.341, 7.252, 10.249], [8.712, 3.234, 9.018], [3.384, 2.842, 0.727], [3.666, 2.729, 3.487], [0.184, 1.896, 7.859], [5.413, 7.853, 1.748], [4.558, 0.499, 2.277], [3.916, 10.247, 7.78], [7.99, 8.878, 3.564], [5.868, 2.307, 4.814], [6.493, 5.79, 7.88], [8.124, 7.527, 0.38], [1.08, 10.402, 8.689], [2.964, 8.46, 5.919], [6.955, 0.698, 3.223], [7.344, 3.837, 6.109], [4.805, 5.439, 1.304], [8.247, 8.536, 8.838], [6.681, 6.556, 5.04], [1.275, 9.394, 3.577], [3.149, 2.039, 8.681], [0.632, 2.929, 10.15], [1.336, 4.345, 3.02], [4.407, 4.603, 9.331], [9.685, 0.575, 2.941], [0.616, 7.654, 6.963], [6.214, 10.664, 6.067], [7.604, 10.206, 0.915], [6.003, 3.09, 2.029], [10.604, 8.18, 9.76], [8.805, 8.826, 6.362], [0.703, 6.825, 2.147], [3.261, 7.128, 2.947], [1.796, 0.912, 2.825], [0.679, 0.31, 5.636], [2.146, 5.845, 0.124], [4.66, 5.143, 4.339], [8.932, 6.251, 6.465], [10.209, 6.896, 4.085], [6.943, 4.974, 10.746], [3.747, 0.177, 5.119], [8.397, 0.688, 7.427], [1.135, 0.405, 0.493], [6.154, 2.166, 7.813], [3.946, 3.715, 6.334], [9.955, 4.833, 1.235], [6.526, 10.629, 9.114], [1.917, 5.929, 5.197], [9.362, 4.495, 3.924], [3.142, 7.64, 8.707], [9.167, 1.973, 5.292], [10.341, 3.883, 6.648], [5.161, 8.674, 4.532], [9.927, 9.337, 1.557], [6.013, 2.06, 10.345], [9.389, 0.485, 10.005], [3.827, 10.771, 10.384], [9.687, 5.695, 8.998], [1.394, 2.8, 5.25], [2.422, 8.584, 0.39], [7.076, 6.192, 2.516], [1.735, 4.812, 8.054]], "Sn": [[10.655, 3.975, 8.637], [8.474, 7.484, 4.94], [7.201, 1.74, 6.142], [7.737, 1.521, 9.261], [2.825, 4.161, 4.624], [4.806, 0.987, 8.865], [7.319, 9.676, 7.468], [5.167, 3.788, 0.174], [5.279, 6.892, 3.544], [2.971, 0.941, 1.121], [2.627, 9.47, 9.332], [2.253, 6.631, 7.159], [9.762, 7.455, 7.962], [1.517, 7.488, 3.909], [3.63, 7.038, 0.824], [9.097, 9.29, 10.54], [5.669, 5.008, 6.174]], "W": [[6.681, 6.605, 0.804], [8.208, 10.39, 2.6], [10.578, 5.265, 2.778], [5.269, 1.951, 3.156], [0.018, 1.937, 6.055], [4.455, 9.491, 5.993]], "Zn": [[1.906, 4.011, 0.325], [0.797, 7.234, 0.22], [7.789, 4.938, 8.94]]}}, "run_times": ["r²SCAN response to a field in our DFT code, 4 runs (96 to 101 atoms): 30 to 37 s each on one H100."]}